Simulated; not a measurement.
{"formula": "InAsSe3", "space_group": "Cmc2_1", "property": "lattice thermal conductivity", "of": {"temperature_K": 300}, "method": {"name": "harmonic phonons by finite displacements in r²SCAN+rVV10", "program": "Our DFT code for the forces and phonopy 4.13 for the interpolation, with our own scripts for the force constants and sums", "known_error": "In our tests of r²SCAN, 11 of 136 crystals with a measured structure had an imaginary mode, and in 7 crystals whose lowest mode was at 20i to 73i cm⁻¹, VASP's lay within 9 cm⁻¹ of it."}, "notes": ["Wavevectors q are in the reciprocal axes of the conventional cell. After ≡ comes the shortest equivalent one."], "caution": "The crystal's structure or ground state is in some doubt; see the notes after the results.", "values": {"conductivity_W_per_m_K": null}, "structure": {"cell": {"a": 3.855, "b": 19.414, "c": 6.598}, "sites": [["In", "4a", 0, 0.162, 0], ["As", "4a", 0, 0.3522, 0.0001], ["Se", "4a", 0, 0.0791, 0.3424], ["Se", "4a", 0, 0.2502, 0.6535], ["Se", "4a", 0, 0.4164, 0.3236]], "relaxed_in": "r²SCAN+rVV10", "starting_structure": "a calculated one from the Alexandria database"}, "ground_state": {"method": "r²SCAN+rVV10", "program": "our DFT code", "energy_above_hull_meV_per_atom": 4, "magnetic_order": "none"}, "notes_on_the_results": {"notes": ["No conductivity was calculated, since the Boltzmann equation needs every phonon to be real.", "There are imaginary modes at 1 of the 6 wavevectors that were calculated. The lowest calculated mode is 11i cm⁻¹ at the zone-boundary point q = (1, 0, 0) ≡ (0, 1, 0). It has 56% of its kinetic energy on Se, 26% on In and 18% on As, and moves the atoms mostly along c. So the crystal would probably distort at 0 K, unless zero-point motion prevents it. Heat can make such a structure stable, which harmonic phonons can't show.", "The remaining notes are on the crystal's structure and ground state.", "The crystal's relaxation moved far from the starting structure.", "At its size, the gap in r²SCAN+rVV10 is typically 20 to 40% too narrow, by our tests, and can be under half the real one."]}, "run_times": {"this_property": ["Our DFT code, r²SCAN+rVV10 single point, 81 runs: from 11 s (10 atoms, 128 k-points) to 54 s (20 atoms, 64 k-points) on 16 vCPUs, summing to 41 min.", "Our DFT code, r²SCAN DFPT permittivity and Born charges with their ground state (10 atoms, 135 k-points, 288-point k-mesh for the density and further k-points of its own for the field's response): 4.1 min on 4 vCPUs (AMD EPYC 9R45).", "phonopy, phonon spectrum and thermal properties from given force constants (10 atoms): 2 s on 4 vCPUs (Intel Xeon).", "phonopy, phonon density of states from given force constants (10 atoms): 2 s on 4 vCPUs (Intel Xeon).", "Together these used 11 vCPU-hours."]}}